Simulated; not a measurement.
{"formula": "Sc5Pd4Ga", "space_group": "P4/mmm", "property": "orbital make-up of the electronic states", "method": {"name": "r²SCAN, with Löwdin's projections of the states", "program": "our DFT code", "known_error": "In our tests on 61 crystals, our DFT code and VASP agreed within 0.05 eV on a centre and 1 point on a share nine times in ten, but another choice of orbitals often changes a share by 10 to 60% of itself, and typically moves a centre by 0.1 eV, or by 0.3 for an early metal's d and 0.7 for a metal's p."}, "notes": ["Our DFT code projects the states on free atoms' orbitals, made orthogonal by Löwdin's method, and our own script averages over energy, so counts and shares are approximate.", "A shell's centre is the mean energy of the middle 80% of its filled states, over all its element's atoms, and its marks are the means around their 10% and 90% points. Its count includes its share of the bonds, so a formally empty shell has one too.", "Energies are from the Fermi level, and states are counted down to −12 eV, or −17 for Sc 3d, Ga 4s and Ga 4p. A shell may have gaps between its marks, so its centre is a mean and needn't be a level. Weight in a distant band can pull a mark far out, and the centre too.", "Densities of states are of both spins, and are converged to about 5%, except beside narrow peaks and in dips. Those at the Fermi level are averaged over about 0.1 eV, so beside a steep edge they take in its tail.", "The rest of the states lies in shells that aren't named, such as most elements' outer s, or in no orbital, as between the atoms. Most metals' empty p shells aren't projected on, so their neighbours' counts and shares take in part of that weight.", "The d shell of Sc is wide enough to take in part of the neighbours' states, so its weight in the filled states and at the Fermi level can be too high."], "values": {"filled_shells": {"Sc 3d": {"electrons_per_atom": 1.8, "centre_eV": -2.33, "lower_mark_eV": -4.6, "upper_mark_eV": -0.3}, "Pd 4d": {"electrons_per_atom": 9.3, "centre_eV": -3.68, "lower_mark_eV": -4.5, "upper_mark_eV": -2.6}, "Ga 4s": {"electrons_per_atom": 1.2, "centre_eV": -6.57, "lower_mark_eV": -8.4, "upper_mark_eV": -2.9}, "Ga 4p": {"electrons_per_atom": 2.5, "centre_eV": -2.46, "lower_mark_eV": -5.7, "upper_mark_eV": -0.6}}, "states_at_the_fermi_level_per_eV_per_atom": 0.6, "mean_states_per_eV_per_atom_in_ranges_from_the_fermi_level": {"−1.5 to 0 eV": 0.49, "−0.3 to 0 eV": 0.59, "0 to 0.3 eV": 0.58, "0 to 1.5 eV": 1.08}, "shares_at_the_fermi_level_percent": {"Sc 3d": 58, "Pd 4d": 13, "Ga 4p": 4, "the rest": 24}, "states_at_the_fermi_level_per_eV_per_atom_of_its_element": {"Sc 3d": 0.7, "Pd 4d": 0.2, "Ga 4s": 0.026, "Ga 4p": 0.24}}, "structure": {"cell": {"a": 3.298, "c": 16.588}, "sites": [["Sc", "1a", 0, 0, 0], ["Sc", "2g", 0, 0, 0.1989], ["Sc", "2g", 0, 0, 0.3967], ["Pd", "2h", 0.5, 0.5, 0.1001], ["Pd", "2h", 0.5, 0.5, 0.3008], ["Ga", "1d", 0.5, 0.5, 0.5]], "relaxed_in": "r²SCAN", "starting_structure": "a calculated one from the Alexandria database"}, "ground_state": {"method": "r²SCAN", "program": "our DFT code", "energy_above_hull_meV_per_atom": 2, "magnetic_order": "none"}, "notes_on_the_results": {"notes": ["Within 1.5 eV of the Fermi level the density of states, per eV and atom and averaged over about 0.1 eV, is highest (1.63) at +1.00 eV. Within 1.5 eV of the Fermi level it is lowest (0.37) at −1.40 eV."]}, "run_times": {"this_property": ["Our DFT code, r²SCAN single point with density of states (10 atoms, 363 k-points, 1,600-point k-mesh for the density of states): 17 s on 16 vCPUs (AMD EPYC)."]}}